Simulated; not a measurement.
{"layers_of": "CO", "formula": "CO", "series": "Only the coverage changes.", "face": "TaSi₂(10-12)", "about": "Part of a network of reactions for the thermal atomic layer deposition of TaSi2 on itself. The slab was cut from the crystal at rev-vdW-DF2's lattice (a = 4.800, c = 6.586 Å), and is 7.6 Å thick, with its lowest 52% of atoms held and Si outermost. In rev-vdW-DF2 it had the lowest surface energy of 24 endings of 6 low-index faces that aren't polar, each in its smallest cell, at chemical potentials midway between those of the film's equilibria with its two neighbouring solids. In rev-vdW-DF2's tests of this slab with Cl, CO and an adatom, a finer k-mesh than the energies' moved an energy of adsorption by up to 0.009 eV (0.6%), a wider cell (where the site was the same) by 0.01 eV (0.7%), and more held layers by 0.06 eV (3.8%), where the percentages are of those energies' mean size.", "method": "Plane-wave PAW DFT in our DFT code. rev-vdW-DF2 made the structures and vibrations, from starts that learned potentials proposed, and r²SCAN+rVV10, optB88-vdW and RPBE are single points on those structures. optB88-vdW is close kin to rev-vdW-DF2, so their agreement shows little. RPBE has no dispersion, so it binds large fragments too weakly, to the slab and to each other. A star marks what is adsorbed. Energies are electronic, with no zero-point energy unless they say so. PET-MAD ran with D3 dispersion. The slab is Ta27Si60, with its lowest 45 atoms held, in a cell of 1.53 nm² by 25 Å, with a dipole correction. Its k-mesh is 2×2 shifted for structures and 3×3 shifted for energies, which are extrapolated from a Gaussian smearing of 0.2 eV. Each energy had a search for lower electronic states. rev-vdW-DF2's also tested for a magnet, and the other methods have spin only where it found one. Each layer is the lowest that was found with every copy whole and touching the slab, and with no atom of the slab over about 1.8 Å from its site. It has to repeat with the cell, so an order that doesn't fit is missed. Copies may not come within bonding distance, of about 1.25 single bonds, except by metal, Si or B atoms, or as bare P. Nothing here tests a layer against breaking up, or against a compound of the film.", "known_errors": ["Against 9 binding energies of H, O and small molecules on Ru, Rh and Ir, derived from measurements, the mean absolute error was 0.33 eV (29% of the mean size) in rev-vdW-DF2, 0.49 (43%) in r²SCAN+rVV10, 0.33 (29%) in optB88-vdW and 0.29 (25%) in RPBE. In rev-vdW-DF2, all of them were too strong. RPBE's error is mostly that of NH₃ and two alkanes, which it binds too weakly or not at all. In rev-vdW-DF2, 7 differences between them of over 0.2 eV (0.61 on average) were 25% off, and 100% had the right sign. So rev-vdW-DF2 missed our pass mark (0.2 eV and 25%, with differences under 50% off and 85% right in sign). Trends between faces are barely tested. No measured case had a halogen, a precursor or a large ligand, or was on Mo or a compound.", "Against the 7 densest layers seen in vacuum on Ru and Rh, the mean absolute error was 0.10 of a layer (17% of the mean size) in rev-vdW-DF2, 0.14 (23%) in r²SCAN+rVV10, 0.10 (17%) in optB88-vdW and 0.08 (14%) in RPBE. Ours end where one more molecule binds by under 30 kT, partly at assumed temperatures, and Cl's and Br's were 56% and 31% too dense in rev-vdW-DF2, though slow sticking may limit the measured ones. Against 2 measured falls of binding with coverage on Ru, the mean absolute error was 0.18 eV (41% of the mean size) in rev-vdW-DF2, 0.15 (34%) in r²SCAN+rVV10, 0.18 (40%) in optB88-vdW and 0.07 (16%) in RPBE. So rev-vdW-DF2 met our pass mark (20% in the layers, and 0.2 eV and 50% in the falls). No measured case was of a large ligand, or on Mo or a compound.", "For 42 random fragments and faces, a search twice as long from another seed differed by 0.010 eV a copy on average over 216 counts (4% of their mean change with coverage), and 0.24 at worst, where no atom of the slab had moved by over 0.8 Å. Where one had, it was 0.037 eV a copy on average over 69 counts (11% of their mean change with coverage), and 0.23 at worst.", "In 54 random cases with no spin in the narrower cells, VASP's r²SCAN+rVV10 gave the changes in a copy's mean energy with coverage within 0.011 eV of this program's on average (2.4% of their mean size), and 0.05 eV at worst."], "search": "At each count the learned potential PET-MAD began 80 to 96 relaxations, of ordered and random arrangements and of changes to the lowest. Another learned potential also ranked the lowest, with short anneals. DFT relaxed up to 4 of each count, and a lower one may exist.", "reaction": "CO(g) → CO*", "how_to_read": "A further copy's energy is the mean for those added since the row before. Structures have z from the clean slab's highest atom. Only the last listed copy vibrates, with everything else still, and it needn't be a typical one.", "clean_face_in_rev-vdW-DF2": {"sides_Å": [[14.3, 0.0], [-4.64, 10.68]], "repeats_of_its_smallest_cell": 3, "work_function_eV": 4.94, "highest_atoms_Å": "Si 5.92 6.02 -2.36; Si 2.70 2.46 -2.36; Si 9.14 9.58 -2.36; Si 8.87 4.92 -1.91; Si 5.65 1.36 -1.91; Si -2.21 8.48 -1.91; Si 10.40 1.93 -1.41; Si 2.54 9.04 -1.41; Si -0.68 5.49 -1.41; Ta 6.73 8.53 -1.60; Ta 3.51 4.97 -1.60; Ta 0.29 1.41 -1.60; Ta 6.55 3.79 -1.23; Ta 3.32 0.23 -1.23; Ta 9.77 7.35 -1.23; Ta 7.91 0.91 -0.78; Ta 0.05 8.03 -0.78; Ta 11.13 4.47 -0.78; Si 12.21 0.26 -0.68; Si 4.35 7.38 -0.68; Si 1.12 3.83 -0.68; Si 7.38 6.23 -0.38; Si 4.16 2.67 -0.38; Si -3.71 9.79 -0.38; Si 4.90 9.77 -0.04; Si 1.68 6.21 -0.05; Si 12.76 2.65 -0.04; Si 8.87 3.31 0.00; Si 1.00 10.43 0.00; Si -2.22 6.87 0.00"}, "layers": [{"copies": 1, "per_nm²": 0.7, "each_further_copy_eV": {"rev-vdW-DF2": -1.42, "r²SCAN+rVV10": -1.49, "optB88-vdW": -1.38, "RPBE": -1.03, "range": "0.46 eV, 35% of their mean size (0.11 eV without RPBE)", "signs": "agree"}, "in_rev-vdW-DF2": {"copies_by_their_bonds": {"C to 1 Ta": 1}, "bonds_to_the_slab_Å": {"C–Ta": "2.12"}, "mean_bader_charge_e": -0.38, "work_function_eV": 4.99, "largest_move_of_a_slab_atom_Å": 0.1, "the_last_copy's_wavenumbers_cm-1": "49 73 363 395 416 1948", "structure_Å": "C -0.03 8.29 1.41; O -0.08 8.40 2.56"}}, {"copies": 3, "per_nm²": 2.0, "each_further_copy_eV": {"rev-vdW-DF2": -1.37, "r²SCAN+rVV10": -1.42, "optB88-vdW": -1.35, "RPBE": -0.93, "range": "0.49 eV, 39% of their mean size (0.07 eV without RPBE)", "signs": "agree"}, "mean_of_all_copies_eV": {"rev-vdW-DF2": -1.39, "r²SCAN+rVV10": -1.44, "optB88-vdW": -1.36, "RPBE": -0.97}, "in_rev-vdW-DF2": {"copies_by_their_bonds": {"C to 1 Ta": 3}, "bonds_to_the_slab_Å": {"C–Ta": "2.11 to 2.13"}, "to_the_nearest_other_copy_Å": "3.25 to 4.70", "mean_bader_charge_e": -0.4, "work_function_eV": 5.19, "largest_move_of_a_slab_atom_Å": 0.17, "the_last_copy's_wavenumbers_cm-1": "59 80 365 405 420 1944", "structure_Å": "C 3.03 0.19 0.99; O 2.87 0.21 2.14; C 9.47 7.41 1.01; O 9.32 7.45 2.16; C 11.20 4.69 1.42; O 11.21 4.80 2.57"}}, {"copies": 6, "per_nm²": 3.9, "each_further_copy_eV": {"rev-vdW-DF2": -1.3, "r²SCAN+rVV10": -1.35, "optB88-vdW": -1.27, "RPBE": -0.89, "range": "0.46 eV, 38% of their mean size (0.08 eV without RPBE)", "signs": "agree"}, "mean_of_all_copies_eV": {"rev-vdW-DF2": -1.35, "r²SCAN+rVV10": -1.4, "optB88-vdW": -1.31, "RPBE": -0.93}, "in_rev-vdW-DF2": {"copies_by_their_bonds": {"C to 1 Ta": 6}, "bonds_to_the_slab_Å": {"C–Ta": "2.12"}, "to_the_nearest_other_copy_Å": "3.31", "mean_bader_charge_e": -0.39, "work_function_eV": 5.38, "largest_move_of_a_slab_atom_Å": 0.21, "the_last_copy's_wavenumbers_cm-1": "67 83 362 411 419 1929", "structure_Å": "C 3.01 0.31 1.01; O 2.86 0.34 2.16; C 9.46 7.42 1.01; O 9.31 7.45 2.16; C 11.29 4.69 1.42; O 11.35 4.83 2.56; C 0.19 8.25 1.42; O 0.23 8.38 2.57; C 8.07 1.13 1.42; O 8.13 1.26 2.56; C 6.24 3.86 1.02; O 6.09 3.89 2.16"}}, {"copies": 9, "per_nm²": 5.9, "each_further_copy_eV": {"rev-vdW-DF2": -1.05, "r²SCAN+rVV10": -1.15, "optB88-vdW": -1.0, "RPBE": -0.26, "range": "0.89 eV, 103% of their mean size (0.15 eV without RPBE)", "signs": "agree"}, "mean_of_all_copies_eV": {"rev-vdW-DF2": -1.25, "r²SCAN+rVV10": -1.32, "optB88-vdW": -1.21, "RPBE": -0.7}, "in_rev-vdW-DF2": {"copies_by_their_bonds": {"C to 1 Ta": 6, "C to 2 Si and 1 Ta; O to 1 Si and 1 Ta": 2, "C to 3 Si and 1 Ta; O to 1 Si": 1}, "bonds_to_the_slab_Å": {"C–Si": "1.82 to 2.24", "C–Ta": "2.10 to 2.29", "O–Si": "1.71 to 1.83", "O–Ta": "2.29 to 2.32"}, "to_the_nearest_other_copy_Å": "2.78 to 3.77", "mean_bader_charge_e": -1.06, "work_function_eV": 5.51, "largest_move_of_a_slab_atom_Å": 0.4, "the_last_copy_is_bonded": "C to 1 Ta", "the_last_copy's_wavenumbers_cm-1": "71 100 373 405 434 1921", "structure_Å": "C 13.62 0.62 0.22; O 13.39 1.57 1.29; C -0.07 8.33 1.39; O -0.14 8.49 2.53; C 7.86 1.17 1.39; O 7.80 1.32 2.54; C 6.22 4.16 0.93; O 6.06 4.34 2.07; C 2.19 4.57 0.24; O 3.47 4.06 0.51; C 5.42 8.14 0.23; O 6.68 7.61 0.52; C 2.60 0.83 0.91; O 2.31 1.15 1.99; C 11.23 4.66 1.42; O 11.25 4.79 2.58; C 9.45 7.56 0.96; O 9.31 7.63 2.11"}}, {"copies": 12, "per_nm²": 7.9, "each_further_copy_eV": {"rev-vdW-DF2": -0.31, "r²SCAN+rVV10": -0.27, "optB88-vdW": -0.25, "RPBE": 0.08, "range": "0.39 eV, 171% of their mean size (0.06 eV without RPBE)", "signs": "differ, but only by RPBE's"}, "mean_of_all_copies_eV": {"rev-vdW-DF2": -1.01, "r²SCAN+rVV10": -1.05, "optB88-vdW": -0.97, "RPBE": -0.51}, "in_rev-vdW-DF2": {"copies_by_their_bonds": {"C to 1 Ta": 8, "C to 2 Si": 3, "C to 1 Si and 1 Ta": 1}, "bonds_to_the_slab_Å": {"C–Si": "1.94 to 2.42", "C–Ta": "2.09 to 2.13"}, "to_the_nearest_other_copy_Å": "2.75 to 3.13", "mean_bader_charge_e": -0.55, "work_function_eV": 5.96, "largest_move_of_a_slab_atom_Å": 0.7, "the_last_copy_is_bonded": "C to 1 Ta", "the_last_copy's_wavenumbers_cm-1": "62 93 354 407 410 1967", "structure_Å": "C 3.22 0.02 1.05; O 3.20 -0.06 2.20; C -0.06 4.08 0.92; O 0.14 4.73 1.90; C 11.28 4.51 1.35; O 11.35 4.51 2.51; C 9.63 7.16 1.02; O 9.59 7.09 2.18; C 8.15 1.07 1.43; O 8.23 1.17 2.57; C 0.77 1.48 0.56; O 0.93 1.53 1.72; C 3.45 4.57 0.64; O 3.40 4.50 1.80; C 7.29 8.89 0.49; O 7.46 8.99 1.64; C 6.32 3.60 0.96; O 6.23 3.53 2.11; C 11.93 1.38 1.00; O 11.37 1.11 2.02; C 5.88 6.48 0.97; O 5.72 6.50 2.14; C 0.23 8.09 1.43; O 0.31 8.12 2.58"}}, {"copies": 15, "per_nm²": 9.8, "each_further_copy_eV": {"rev-vdW-DF2": -0.49, "r²SCAN+rVV10": -0.57, "optB88-vdW": -0.48, "RPBE": 0.03, "range": "0.60 eV, 153% of their mean size (0.09 eV without RPBE)", "signs": "too near zero to tell"}, "mean_of_all_copies_eV": {"rev-vdW-DF2": -0.91, "r²SCAN+rVV10": -0.96, "optB88-vdW": -0.87, "RPBE": -0.4}, "in_rev-vdW-DF2": {"copies_by_their_bonds": {"C to 1 Ta": 9, "C to 1 Si": 4, "C to 2 Si": 2}, "bonds_to_the_slab_Å": {"C–Si": "1.85 to 2.15", "C–Ta": "2.09 to 2.11"}, "to_the_nearest_other_copy_Å": "2.83 to 3.16", "mean_bader_charge_e": -0.51, "work_function_eV": 5.67, "largest_move_of_a_slab_atom_Å": 0.4, "the_last_copy_is_bonded": "C to 2 Si", "the_last_copy's_wavenumbers_cm-1": "62 145 280 414 440 1771", "structure_Å": "C 4.22 8.61 1.05; O 3.76 8.33 2.10; C 11.13 4.27 1.35; O 11.11 4.14 2.51; C 0.92 1.67 0.52; O 1.12 1.79 1.67; C 9.39 6.86 0.90; O 9.27 6.64 2.04; C 6.65 3.78 1.03; O 6.72 3.79 2.19; C -1.40 10.64 0.97; O -1.44 10.51 2.13; C 1.49 5.43 1.77; O 1.46 5.10 2.86; C -2.16 7.00 1.85; O -2.02 7.17 2.98; C 3.96 2.66 1.45; O 3.88 2.60 2.59; C 4.20 5.40 0.53; O 4.47 5.52 1.67; C 0.42 8.27 1.32; O 0.59 8.37 2.47; C 10.19 9.59 1.36; O 9.95 9.44 2.48; C 8.11 0.98 1.38; O 8.18 1.00 2.53; C 7.15 8.58 0.61; O 7.25 8.61 1.77; C 12.40 1.50 1.15; O 12.28 1.11 2.26"}}, {"copies": 18, "per_nm²": 11.8, "each_further_copy_eV": {"rev-vdW-DF2": -0.1, "r²SCAN+rVV10": -0.2, "optB88-vdW": -0.1, "RPBE": 0.56, "range": "0.76 eV, 317% of their mean size (0.10 eV without RPBE)", "signs": "differ, but only by RPBE's"}, "mean_of_all_copies_eV": {"rev-vdW-DF2": -0.77, "r²SCAN+rVV10": -0.83, "optB88-vdW": -0.74, "RPBE": -0.24}, "in_rev-vdW-DF2": {"copies_by_their_bonds": {"C to 1 Ta": 7, "C to 1 Si": 7, "C to 1 Si and 1 Ta": 4}, "bonds_to_the_slab_Å": {"C–Si": "1.85 to 2.40", "C–Ta": "2.06 to 2.33"}, "to_the_nearest_other_copy_Å": "2.44 to 3.01", "mean_bader_charge_e": -0.51, "work_function_eV": 5.6, "largest_move_of_a_slab_atom_Å": 0.32, "the_last_copy_is_bonded": "C to 1 Ta", "the_last_copy's_wavenumbers_cm-1": "144 171 381 445 449 1886", "structure_Å": "C 3.95 5.44 0.59; O 4.15 5.62 1.74; C 0.86 1.79 0.56; O 1.10 1.92 1.71; C 1.16 5.28 1.72; O 0.90 4.97 2.80; C 6.73 0.70 1.23; O 6.58 0.79 2.41; C -3.92 9.78 1.45; O -4.00 9.70 2.59; C 7.04 6.33 1.39; O 6.86 6.38 2.52; C 12.56 1.81 1.77; O 12.64 1.47 2.86; C 8.92 3.76 1.86; O 9.11 4.04 2.95; C 1.11 8.32 1.18; O 1.58 8.42 2.24; C 9.18 1.01 1.15; O 9.74 1.04 2.18; C 11.57 4.67 1.29; O 11.81 4.77 2.43; C -1.22 7.60 1.22; O -1.28 7.67 2.42; C 4.60 8.82 1.74; O 4.62 8.48 2.83; C 9.71 7.13 0.97; O 9.74 7.00 2.13; C 7.31 9.02 0.55; O 7.58 9.18 1.69; C 3.78 2.73 1.41; O 3.60 2.74 2.54; C 6.30 3.71 0.97; O 6.24 3.67 2.14; C 3.36 0.04 1.00; O 3.42 -0.05 2.16"}}, {"copies": 20, "per_nm²": 13.1, "each_further_copy_eV": {"rev-vdW-DF2": -0.41, "r²SCAN+rVV10": -0.52, "optB88-vdW": -0.34, "RPBE": 0.59, "range": "1.11 eV, 239% of their mean size (0.18 eV without RPBE)", "signs": "differ, but only by RPBE's"}, "mean_of_all_copies_eV": {"rev-vdW-DF2": -0.74, "r²SCAN+rVV10": -0.8, "optB88-vdW": -0.7, "RPBE": -0.16}, "in_rev-vdW-DF2": {"copies_by_their_bonds": {"C to 1 Ta": 8, "C to 1 Si": 7, "C to 2 Si": 4, "C to 1 Si and 1 Ta": 1}, "bonds_to_the_slab_Å": {"C–Si": "1.85 to 2.36", "C–Ta": "2.06 to 2.09"}, "to_the_nearest_other_copy_Å": "2.02 to 2.84", "mean_bader_charge_e": -0.58, "work_function_eV": 5.72, "largest_move_of_a_slab_atom_Å": 0.24, "the_last_copy_is_bonded": "C to 1 Si", "the_last_copy's_wavenumbers_cm-1": "124 151 285 338 402 2000", "structure_Å": "C -1.81 10.43 0.88; O -1.99 10.20 2.01; C 6.92 8.45 0.58; O 6.97 8.47 1.75; C 12.59 2.21 2.06; O 12.77 2.46 3.17; C -2.04 7.02 1.80; O -1.92 7.24 2.91; C 10.96 0.44 0.79; O 10.96 1.03 1.88; C 7.46 5.85 1.39; O 7.45 5.62 2.51; C 3.71 2.71 1.36; O 3.46 2.71 2.48; C 11.05 4.64 1.31; O 11.01 4.75 2.47; C -0.27 4.11 0.72; O -0.23 4.80 1.73; C 0.38 8.13 1.32; O 0.55 8.16 2.48; C 4.11 8.46 0.97; O 3.61 8.18 2.02; C 8.95 3.05 1.83; O 8.97 3.04 2.97; C 8.02 0.60 1.28; O 8.09 0.39 2.42; C 1.95 5.83 1.90; O 2.17 5.61 3.00; C 6.35 3.34 0.94; O 6.29 3.17 2.09; C 4.38 5.35 0.43; O 4.66 5.50 1.57; C 9.17 10.21 0.85; O 9.07 10.43 2.02; C 9.65 7.46 0.95; O 9.60 7.55 2.11; C 0.99 1.76 0.43; O 1.12 1.86 1.60; C 5.40 0.16 1.75; O 5.30 0.47 2.85"}}], "denser_layers": "With 21 copies DFT's relaxations left no such layer: two copies came within bonding distance (2 starts). So the last row is where the search ended, and a real layer may saturate before or after it.", "unevenness": "In rev-vdW-DF2 these counts lie above patches of a thinner and a denser layer: 12 (0.27 eV a cell), 18 (0.37 eV a cell). Either the copies gather into islands, or the cell or the search missed a lower arrangement.", "lower_structures": ["In rev-vdW-DF2, with 18 in the cell, a start in which two copies came within bonding distance ended 0.55 eV a cell lower, so that layer is at best metastable."], "whether_the_methods_agree_on_further_copies": {"margin_eV": 0.05, "on_each_member's_sign": {"agree": 4, "disagree": 3, "too_close_to_tell": 1}, "on_each_pair's_order": {"agree": 24, "disagree": 1, "too_close_to_tell": 3}}, "run_times": ["a search for a fragment's layers with the learned potential PET-MAD (153 atoms): 7,367 s on 16 vCPUs (AMD EPYC).", "anneals by molecular dynamics, and relaxations with a learned potential, and not DFT, 10 runs (89 to 141 atoms): 106 to 157 s each on one shared H100.", "relaxations with a learned potential, and not DFT, 10 runs (89 to 141 atoms): 1 to 4 s each on one shared H100.", "rev-vdW-DF2 relaxation of a slab in our DFT code, 36 runs (87 to 141 atoms): 36 to 1,611 s each on 16 vCPUs (AMD EPYC, Intel Xeon).", "rev-vdW-DF2 single point on a slab in our DFT code, with a search for lower electronic states, 10 runs (87 to 127 atoms): 24 to 536 s each on 16 vCPUs (AMD EPYC).", "r²SCAN+rVV10 single point on a slab in our DFT code, with a search for lower electronic states, 9 runs (87 to 127 atoms): 135 to 425 s each on 16 vCPUs (AMD EPYC, Intel Xeon).", "optB88-vdW single point on a slab in our DFT code, with a search for lower electronic states, 9 runs (87 to 127 atoms): 43 to 118 s each on 16 vCPUs (AMD EPYC).", "RPBE single point on a slab in our DFT code, with a search for lower electronic states, 9 runs (87 to 127 atoms): 48 to 156 s each on 16 vCPUs (AMD EPYC).", "rev-vdW-DF2 force constants of an adsorbate by finite differences in our DFT code, 8 runs (89 to 127 atoms): 231 to 599 s each on 16 vCPUs (AMD EPYC)."]}